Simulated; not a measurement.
{"formula": "C30H32N6O2", "space_group": "P-1", "property": "band gap", "method": {"name": "HSE06, without phonons or spin–orbit coupling, but for the values that name the coupling", "program": "dft", "known_error": ""}, "notes": ["Coordinates of k are in the reciprocal axes of the conventional cell."], "structure": {"cell": {"a": 5.918, "b": 7.623, "c": 14.193, "alpha": 101.85, "beta": 94.11, "gamma": 97.67}, "sites": [["C", "2i", 0.0235, 0.2005, 0.4471], ["C", "2i", 0.0677, 0.2505, 0.8088], ["C", "2i", 0.0814, 0.4023, 0.7683], ["C", "2i", 0.1078, 0.5698, 0.2876], ["C", "2i", 0.1329, 0.8752, 0.2057], ["C", "2i", 0.152, 0.0262, 0.1567], ["C", "2i", 0.186, 0.8194, 0.6254], ["C", "2i", 0.2969, 0.533, 0.0397], ["C", "2i", 0.3071, 0.696, 0.3063], ["C", "2i", 0.3193, 0.8488, 0.2662], ["C", "2i", 0.3305, 1.004, 0.6372], ["C", "2i", 0.33, 0.6686, 0.5966], ["C", "2i", 0.3442, 0.1248, 0.1324], ["C", "2i", 0.3824, 0.3724, 0.0414], ["C", "2i", 0.4157, 0.6618, 0.9982], ["H", "2i", 0.027, 0.8048, 0.4807], ["H", "2i", 0.1273, 0.0935, 0.4252], ["H", "2i", 0.1316, 0.3307, 0.4529], ["H", "2i", 0.1022, 0.4487, 0.3167], ["H", "2i", 0.1288, 0.8146, 0.6968], ["H", "2i", 0.1403, 0.5572, 0.0714], ["H", "2i", 0.2126, 0.2284, 0.8537], ["H", "2i", 0.2369, 0.5005, 0.7824], ["H", "2i", 0.2255, 0.1127, 0.65], ["H", "2i", 0.2319, 0.536, 0.5949], ["H", "2i", 0.3508, 0.7875, 0.9974], ["H", "2i", 0.3847, 0.6677, 0.5244], ["H", "2i", 0.4208, 0.0131, 0.573], ["H", "2i", 0.454, 0.674, 0.35], ["H", "2i", 0.483, 0.6875, 0.6477], ["H", "2i", 0.5251, 0.1204, 0.1448], ["O", "2i", 0.4942, 0.022, 0.719], ["N", "2i", 0.0363, 0.912, 0.8789], ["N", "2i", 0.0294, 0.2173, 0.0774], ["N", "2i", 0.2603, 0.2405, 0.0834]], "relaxed_in": "r²SCAN+rVV10", "starting_structure": "a measured one from the Crystallography Open Database"}, "values": {"band_gap_eV": 3.83, "gap_type": "indirect", "valence_top_at": "zone-boundary point k = (0.5, −0.5, 0)", "conduction_bottom_at": "zone-boundary point k = (0, 0.5, −0.5)", "least_direct_gap_eV": 3.9, "least_direct_gap_at": "zone-boundary point k = (0.5, −0.5, 0)", "band_gap_with_spin_orbit_eV": 3.83}, "ground_state": {"method": "r²SCAN+rVV10", "program": "dft", "energy_above_hull_meV_per_atom": 207, "band_gap_eV": 3.09, "magnetic_order": "none"}, "notes_on_the_results": {"notes": ["Spin–orbit coupling doesn't change the gap in r²SCAN on this structure, and so is taken not to change HSE06's.", "The remaining notes are on the crystal's structure and ground state.", "Its volume ends 7% smaller than in the measured structure from which it began. The calculation leaves out thermal and zero-point expansion."]}, "run_times": {"this_property": ["HSE06 single point with band energies (70 atoms, 12 k-points, bands at 4 k-points): 21 s on 32 vCPUs (AMD EPYC).", "r²SCAN single point, 2 runs (70 atoms): 10 s (24 k-points) and 27 s (80 k-points) on 16 vCPUs (AMD EPYC).", "r²SCAN single point with band energies, 3 runs (70 atoms, 24 k-points): from 12 s (bands at 15 k-points) to 42 s (bands at 110 k-points) on 16 vCPUs (AMD EPYC), summing to 72 s.", "r²SCAN+SOC single point with band energies (70 atoms, 24 k-points, with a search for the band edges over many further k-points): 27 s on 16 vCPUs (AMD EPYC).", "Together these used 47 vCPU-minutes.", "Of these, the runs added for a study of the band edges with spin–orbit coupling (methods run: r²SCAN, r²SCAN+SOC) used 36 vCPU-minutes.", "A calculation may also rest on runs that weren't added for it."]}}